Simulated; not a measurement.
{"reaction": "AlMe2(tBu) → AlMe2 + tBu", "what": "Loss of tBu from (tert-butyl)dimethylaluminium as a radical, in the gas", "ligands": {"Me": "methyl", "tBu": "tert-butyl"}, "about": "Each species is calculated as one uncharged molecule in vacuum, in its lowest form found, whatever its form in a real solid, liquid or vapour. Molecules are chosen to fill series, and some have never been made.", "series": ["Loss of tBu from MMe2(tBu) as a radical, in the gas", "Loss of X from AlMe2X as a radical, in the gas", "Loss of tBu from Al(tBu)Z2 as a radical, in the gas"], "method": {"program": "The DFT code, in Gaussian basis sets, with all electrons and scalar relativity (X2C).", "structures": "Shapes, conformers and spins were searched with the learned potential OrbMol-v2. The lowest few of each spin were then relaxed in PBE0-D3(BJ), which also gave the harmonic vibrations. That used x2c-TZVPPall on C and H, and the energies' basis on other atoms.", "energies": "Single points on those structures, each with a search for lower electronic states, in x2c-TZVPPall (quadruple zeta from K on) with added diffuse functions, and with no counterpoise correction. Open shells are unrestricted, and so is a singlet where that lowers it. Each species has the spin that is lowest in ωB97M-V, which is the main method. ωB97M(2) is a double hybrid.", "CCSD(T)": "On restricted Hartree–Fock orbitals, in x2c-TZVPPall, plus MP2's change on going to x2c-QZVPPall with added diffuse functions. Hf to Hg instead have cc-pwCVTZ-PP and cc-pwCVQZ-PP, with core potentials. The valence is correlated, with any shells just under it, and the rest is frozen. It isn't extrapolated to a complete basis.", "thermal_terms": "An ideal gas at 1 bar, of rigid rotors with PBE0-D3(BJ)'s unscaled harmonic vibrations. The entropy of modes under about 100 cm⁻¹ is damped by Grimme's formula. Only one conformer counts, so entropies and free energies of floppy molecules are rough. All the methods share these terms, and the spin–orbit shift.", "charges_and_bond_orders": "Intrinsic charges and spin populations come from the DFT code's own form of intrinsic atomic orbitals, and bond orders are Wiberg–Mayer indices in similar orbitals.", "spin_orbit_coupling": "Only degenerate radicals' first-order lowering is counted, from their PBE0 orbitals, or for a free atom from the DFT code's built-in PBE atom."}, "check_against_measurements": "This reaction counts as unchecked, as the check had too few cases like it. On 36 measured main-group bond enthalpies (nearly all to H, halogens or alkyls, and none of them to Ga or In), ωB97M-V is off by a mean of 10 kJ/mol (3.1%), and passes the marks that were set beforehand.", "check_of_the_search": "Of 139 random reactions that were searched again, with 2.5 times the effort and other random starts, 0 of 263 species and 2 of 32 saddles came out over 4 kJ/mol lower. The largest fall in a barrier was 41 kJ/mol (13%). The reaction enthalpies moved by a mean of 0.1 kJ/mol (0.04%). That leaves out 1 whose repeat hadn't ended.", "products_less_reactants": {"enthalpy_at_298_K_kJ_per_mol": {"ωB97M-V": 297.8, "PBE0-D3(BJ)": 266.9, "r²SCAN-D4": 254.2, "ωB97M(2)": 296.9, "CCSD(T)": 293.0}, "agreement": "The 5 values agree on its sign. They span 44 kJ/mol, or 15% of ωB97M-V's.", "its_parts_kJ_per_mol": {"ωB97M-V electronic energy": 308.0, "spin–orbit shift": 0.0, "PBE0-D3(BJ) zero-point energy": -12.3, "heating to 298 K": 2.2}, "PBE0-D3(BJ)_entropy_at_298_K_J_per_mol_K": 179, "ωB97M-V_Gibbs_energy_at_1_bar_kJ_per_mol": {"298 K": 245, "500 K": 207, "700 K": 170}, "D3(BJ)_dispersion's_part_of_PBE0's_value_kJ_per_mol": 13.9}, "the_broken_bond_in_PBE0-D3(BJ)": {"ligand": "tBu", "distances_Å": {"Al–C": 1.984}, "bond_order": 0.74, "relaxed_force_constant_N_per_m": 203, "ligand's_intrinsic_charge_e": -0.37, "ligand's_Bader_charge_e": -0.76, "electronic_energy_to_part_the_unrelaxed_fragments_kJ_per_mol": 320, "their_relaxation_afterwards_kJ_per_mol": {"the rest": -2, "the ligand": -41}}, "ceilings_on_the_rate": {"method": "A rough ceiling, as no path was searched: the equilibrium constant, times the rate at which the two products would rejoin if every collision of hard spheres 5 Å across did so, and at most kT/h. A barrier to rejoining, a change of spin or the need to line up makes the real rate lower, perhaps by powers of ten. It's the forward rate alone, in the high-pressure limit, so a small molecule at a reactor's pressure can be far slower, and a surface far faster. The rates aren't checked against measurements, and an error of 10 kJ/mol changes one 8-fold at 300 °C. The methods share their entropies, whose error can be tenfold too, and isn't in the spread.", "200 °C": {"log10_of_the_rate_per_s": {"ωB97M-V": -13.6, "PBE0-D3(BJ)": -10.1, "r²SCAN-D4": -8.7, "ωB97M(2)": -13.4, "CCSD(T)": -13.0}, "spread_across_methods_in_powers_of_ten": 4.8, "in_ωB97M-V": {"set_by": "the products' parting", "ΔH_kJ_per_mol": 296, "log10_of_the_prefactor_of_exp(−ΔH/RT)_per_s": 19.2}}, "300 °C": {"log10_of_the_rate_per_s": {"ωB97M-V": -7.8, "PBE0-D3(BJ)": -5.0, "r²SCAN-D4": -3.8, "ωB97M(2)": -7.7, "CCSD(T)": -7.4}, "spread_across_methods_in_powers_of_ten": 4.0, "in_ωB97M-V": {"set_by": "the products' parting", "ΔH_kJ_per_mol": 295, "log10_of_the_prefactor_of_exp(−ΔH/RT)_per_s": 19.1}}, "400 °C": {"log10_of_the_rate_per_s": {"ωB97M-V": -3.8, "PBE0-D3(BJ)": -1.4, "r²SCAN-D4": -0.4, "ωB97M(2)": -3.7, "CCSD(T)": -3.4}, "spread_across_methods_in_powers_of_ten": 3.4, "in_ωB97M-V": {"set_by": "the products' parting", "ΔH_kJ_per_mol": 294, "log10_of_the_prefactor_of_exp(−ΔH/RT)_per_s": 19.0}}}, "species": [{"species": "AlMe2(tBu)", "name": "(tert-butyl)dimethylaluminium", "formula": "C6H15Al", "spin": "singlet", "starts_relaxed": {"by the learned potential": 24, "by DFT, until clearly higher": 2}, "in_PBE0-D3(BJ)": {"bonds_to_the_centre": [{"ligand": "Me", "count": 2, "distances_Å": {"Al–C": 1.959}, "bond_order": 0.83, "relaxed_force_constant_N_per_m": 223, "ligand's_intrinsic_charge_e": -0.38}, {"ligand": "tBu", "count": 1, "distances_Å": {"Al–C": 1.984}, "bond_order": 0.74, "relaxed_force_constant_N_per_m": 203, "ligand's_intrinsic_charge_e": -0.37}], "angles_degrees": {"C–Al–C": [119, 122]}, "centre's_charge_e": {"intrinsic": 1.14, "Bader": 2.28}, "dipole_moment_D": 0.26, "highest_filled_level_eV": -6.57, "orbital_gap_eV": 6.04, "zero_point_energy_kJ_per_mol": 500.9, "entropy_at_298_K_J_per_mol_K": 446, "strongest_harmonic_infrared_bands_[cm⁻¹,km/mol]": [[696, 103], [739, 158], [2990, 173], [3066, 68], [3098, 81]], "atoms_Å": "Al 0.000 0.000 0.000; C 0.899 1.331 1.121; H 0.695 2.348 0.771; H 1.983 1.203 1.162; H 0.523 1.285 2.149; C 0.959 -1.509 -0.798; H 0.616 -2.457 -0.369; H 0.765 -1.578 -1.873; H 2.040 -1.457 -0.656; C -1.990 1.025 -1.708; C -1.930 0.225 -0.403; C -2.623 -1.117 -0.617; C -2.653 1.007 0.689; H -1.502 0.504 -2.538; H -1.525 2.012 -1.613; H -3.034 1.194 -2.008; H -2.137 -1.711 -1.396; H -2.639 -1.723 0.294; H -3.668 -0.970 -0.924; H -2.667 0.468 1.641; H -2.190 1.981 0.872; H -3.699 1.192 0.407"}}, {"species": "AlMe2", "name": "dimethylaluminium", "formula": "C2H6Al", "spin": "doublet", "⟨S²⟩_in_ωB97M-V": 0.751, "starts_relaxed": {"by the learned potential": 16, "by DFT, until clearly higher": 1}, "in_PBE0-D3(BJ)": {"bonds_to_the_centre": [{"ligand": "Me", "count": 2, "distances_Å": {"Al–C": 1.969}, "bond_order": 0.87, "relaxed_force_constant_N_per_m": 207, "ligand's_intrinsic_charge_e": -0.38}], "angles_degrees": {"C–Al–C": [118]}, "centre's_charge_e": {"intrinsic": 0.76, "Bader": 1.49}, "centre's_intrinsic_spin_population": 0.82, "dipole_moment_D": 0.43, "highest_filled_level_eV": -4.98, "orbital_gap_eV": 3.22, "zero_point_energy_kJ_per_mol": 182.5, "entropy_at_298_K_J_per_mol_K": 312, "strongest_harmonic_infrared_bands_[cm⁻¹,km/mol]": [[672, 60], [738, 74], [1185, 15], [3021, 20], [3096, 20]], "atoms_Å": "Al 0.000 0.000 0.000; C 1.318 0.238 1.444; H 0.907 0.658 2.362; H 1.767 -0.732 1.685; H 2.128 0.891 1.100; C 0.656 -0.666 -1.733; H 1.182 -1.616 -1.586; H -0.125 -0.820 -2.479; H 1.383 0.043 -2.143"}}, {"species": "tBu", "name": "tert-butyl radical", "formula": "C4H9", "smiles": "C[C](C)C", "spin": "doublet", "⟨S²⟩_in_ωB97M-V": 0.754}], "run_times": ["search over shapes, conformers and spins, with the learned potential OrbMol-v2, 3 runs (9 to 22 atoms): 9 to 65 s each on 4 vCPUs (AMD EPYC).", "PBE0-D3(BJ) relaxations and vibrations, in the DFT code (22 atoms): 245 s on 8 vCPUs (AMD EPYC).", "single points in four functionals, with PBE0's charges and bond orders, in the DFT code (22 atoms): 132 s on 8 vCPUs (AMD EPYC).", "PBE0-D3(BJ) relaxations and vibrations, in the DFT code, 2 runs (9 to 13 atoms): 30 to 42 s each on 4 vCPUs (AMD EPYC).", "single points in four functionals, with PBE0's charges and bond orders, in the DFT code, 2 runs (9 to 13 atoms): 39 to 47 s each on 4 vCPUs (AMD EPYC).", "CCSD(T) in a triple-zeta basis, and MP2 in a quadruple-zeta one, in the DFT code (22 atoms): 327 s on 16 vCPUs (AMD EPYC).", "CCSD(T) in a triple-zeta basis, and MP2 in a quadruple-zeta one, in the DFT code, 2 runs (9 to 13 atoms): 18 to 83 s each on 8 vCPUs (AMD EPYC).", "PBE0-D3(BJ) single points of the two unrelaxed fragments, in the DFT code (9 atoms): 9 s on 4 vCPUs (AMD EPYC)."]}